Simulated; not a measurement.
{"formula": "AgGeNbO5", "space_group": "C2/c", "property": "large polarons", "method": {"name": "r²SCAN, by Fröhlich's model and Feynman's solution of it, from the band masses, the Born charges and the vibrations at Γ", "program": "dft", "known_error": "In our tests on six simple semiconductors and halides, the electrons' coupling lay within 20% of the value that follows from measurements in five (listed by Devreese, arXiv:cond-mat/0004497) and was half of it in CuCl (whose measured phonon we took from memory), and holes, edges of d or f bands and compounds of Pb, Bi or Po weren't tested."}, "notes": ["The remaining notes are on the crystal's structure and ground state.", "r²SCAN puts Cu's and Ag's filled d levels too high, so such a compound's gap is typically 0.8 to 1.5 eV too narrow, and can close."], "caution": "Some of these results are doubtful; see the notes after them.", "values": {"electron_frohlich_coupling": null, "electron_polaron_binding_meV": null, "electron_polaron_mass_m_e": null, "hole_frohlich_coupling": null, "hole_polaron_binding_meV": null, "hole_polaron_mass_m_e": null, "mean_longitudinal_polar_phonon_meV": null}, "structure": {"cell": {"a": 6.872, "b": 9.044, "c": 7.458, "beta": 114.95}, "sites": [["Ag", "4e", 0, 0.3287, 0.25], ["Ge", "4e", 0, 0.6853, 0.25], ["Nb", "4a", 0, 0, 0], ["O", "4e", 0, 0.0629, 0.25], ["O", "8f", 0.0988, 0.2029, 0.6147], ["O", "8f", 0.1987, 0.4327, 0.9109]], "relaxed_in": "r²SCAN", "starting_structure": "a calculated one from the Alexandria database"}, "ground_state": {"method": "r²SCAN", "program": "dft", "energy_above_hull_meV_per_atom": 25, "magnetic_order": "none"}, "notes_on_the_results": {"notes": ["A vibration at Γ is imaginary, at 144i cm⁻¹, so the crystal would distort. That vibration's kinetic energy is 60% Nb, 28% O and 12% Ge. The model can't be solved with that vibration. ε∞, which doesn't depend on the vibrations, is 4.74."]}, "run_times": {"this_property": ["r²SCAN DFPT Γ-point phonons, permittivity and Born charges with their ground state (16 atoms, 84 k-points, further k-points of its own for the field's response): 73 s on 16 vCPUs (AMD EPYC).", "r²SCAN single point with band energies, 2 runs (16 atoms, 45 k-points): 9 s (bands at 105 k-points) and 18 s (bands at 197 k-points) on 16 vCPUs (AMD EPYC).", "r²SCAN single point with band energies, 3 runs (16 atoms, 45 k-points): from 10 s (bands at 1 k-point) to 13 s (bands at 10 k-points) on 4 vCPUs (AMD EPYC), summing to 34 s.", "Together these used 29 vCPU-minutes."]}}